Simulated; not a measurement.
{"formula": "SmCo2In", "space_group": "Pmma", "property": "electric field gradients and quadrupole couplings", "method": {"name": "r²SCAN", "program": "our DFT code", "known_error": "In our tests on 74 crystals, none a known magnet or with a U, 83 quadrupole couplings lay typically 10% from the measured ones, but small ones can be far off, and in four salts with nearly degenerate d orbitals Fe's Mössbauer splittings were mostly 1.6 to 3 times too large."}, "notes": ["The gradients are for atoms at rest. Vzz is the tensor's principal value of largest size. A coupling is the size of eQVzz/h, for the isotope's tabulated quadrupole moment Q (Stone, IAEA, INDC(NDS)-0833, 2021). A site's number counts its element's sites in the structure's order.", "Spin–orbit coupling is left out, which can move the gradients at and beside In. In our tests it moved some heavy elements' by next to nothing, and Bi's in Bi₂Se₃ by over half.", "The gradients are those of the magnetic state, whose order, uneven filling of the orbitals or slight distortion can give a site a gradient or an asymmetry that the structure's symmetry forbids. Where it makes a site's atoms differ, the largest is given. An NQR line leaves out the hyperfine field of that order, which would split it.", "In our tests on five metals of lanthanides with 4f in the core, each relaxed in both codes, our DFT code's and VASP's gradients at atoms other than the lanthanide and Pt differed by up to a quarter, and small ones and their asymmetries by more.", "Any hyperfine field from the 4f moments of Sm is left out.", "The remaining notes are on the crystal's structure and ground state.", "Sm is calculated as trivalent, with its 4f electrons held in the core, so their moment and levels are left out. Its PAW file is pslibrary's, regenerated with an added f projector that was set by agreement with VASP.", "r²SCAN puts the magnetic metals Cr, Fe and Co too low in energy beside many of their compounds, so one that has been made can seem unstable, most of all where that element is among its competing phases.", "r²SCAN can give a metal moments that are too large, or that the real one lacks, and can choose the wrong order."], "caution": "Some of these results are doubtful; see the notes after them.", "values": {"sites": {"Sm": {"Vzz_1e21_V_per_m2": null}, "Co1": {"Vzz_1e21_V_per_m2": 5.87, "asymmetry": 0.49, "isotope": "59Co", "quadrupole_coupling_size_MHz": 59.6, "highest_NQR_line_MHz": 12.5}, "Co2": {"Vzz_1e21_V_per_m2": 1.33, "asymmetry": 0.91, "isotope": "59Co", "quadrupole_coupling_size_MHz": 13.5, "highest_NQR_line_MHz": 2.64}, "In": {"Vzz_1e21_V_per_m2": 4.37, "asymmetry": 0.19, "Vzz_axis": "along a", "isotope": "115In", "quadrupole_coupling_size_MHz": 81.6, "highest_NQR_line_MHz": 13.6}}}, "structure": {"cell": {"a": 5.05, "b": 4.01, "c": 7.398}, "sites": [["Sm", "2e", 0.25, 0, 0.2942], ["Co", "2b", 0, 0.5, 0], ["Co", "2e", 0.25, 0, 0.9221], ["In", "2f", 0.25, 0.5, 0.656]], "relaxed_in": "r²SCAN", "starting_structure": "a calculated one from the Materials Project"}, "ground_state": {"method": "r²SCAN", "program": "our DFT code", "energy_above_hull_meV_per_atom": 43, "magnetic_order_without_4f_moments": "antiferromagnetic", "kind_of_order_is_decided_in_this_method": false}, "notes_on_the_results": {"notes": ["In 10²¹ V/m², Vzz comes out as +7.0 (asymmetry 0.60) at Sm. That isn't given as a value, since the 4f electrons are frozen as a round shell, which leaves out their own gradient.", "By Löwdin's projections, In's p orbital along the axis of Vzz holds 0.77 electrons, and the two across it 0.85 each on average. These counts move charge from anions to cations, so they compare only between sites with like neighbours, and to about 0.03 electron. In our tests an imbalance of under 0.2 electron followed the gradient poorly.", "At Co1 and Co2, a coarser mesh of k-points may change the gradient by up to a quarter, or by 0.04 × 10²¹ V/m² where it is small.", "Where the asymmetry is near 1, Vzz's sign and axis say little.", "The remaining notes are on the crystal's structure and ground state.", "The magnetic order is undecided, since the lowest states are too close to rank with confidence."]}, "run_times": {"this_property": ["Our DFT code, r²SCAN single point with electric field gradients, 2 runs (16 atoms, spin-polarised): 37 s (324 k-points) and 53 s (594 k-points) on 16 vCPUs (AMD EPYC).", "Our DFT code, r²SCAN single point (16 atoms, 288 k-points, spin-polarised): 41 s on 16 vCPUs (AMD EPYC).", "Together these used 35 vCPU-minutes."]}}